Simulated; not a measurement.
{"formula": "WS2", "space_group": "R3m", "property": "shifts of the vibrations at Γ with pressure", "method": {"name": "harmonic modes at Γ, from force constants by displacements in r²SCAN+rVV10, in cells with 2% less and more volume, with the shape and atoms relaxed", "program": "The DFT code, with our own scripts for the modes and their slopes", "known_error": "In our tests on 14 insulators without moments, half of 62 measured slopes, all under 10 cm⁻¹ per GPa, were met within 0.4, and nine in ten within 1.1."}, "notes": ["A Grüneisen parameter is −d ln ν/d ln V, and a slope is that times the frequency over the bulk modulus, both at zero pressure and 0 K.", "Polar modes are taken at their transverse frequencies.", "In our tests, two codes' Grüneisen parameters differed by up to 0.15 for lines above 170 cm⁻¹, and mostly by up to 0.4 for those from 90 to 150, and none under 90 was compared.", "The values leave out spin–orbit coupling.", "The remaining notes are on the crystal's structure and ground state.", "The gap in r²SCAN+rVV10 is typically 20 to 30% too narrow, by our tests.", "With spin–orbit coupling a gap in r²SCAN+rVV10 is usually too narrow, so it needn't be nearer the real one than the gap without."], "values": {"highest_mode_slope_cm-1_per_GPa": 1.8, "highest_mode_gruneisen_parameter": 0.16, "least_gruneisen_parameter_of_modes_from_50_cm-1": 0.16, "modes": [{"frequency_cm-1": 299, "symmetry": "E", "allowed_in": "Raman and infrared", "gruneisen_parameter": 0.32, "slope_cm-1_per_GPa": 2.4, "kinetic_energy_and_motion": "S 100%"}, {"frequency_cm-1": 356, "symmetry": "E", "allowed_in": "Raman and infrared", "gruneisen_parameter": 0.19, "slope_cm-1_per_GPa": 1.7, "kinetic_energy_and_motion": "S 74%, W 26%"}, {"frequency_cm-1": 427, "symmetry": "A1", "allowed_in": "Raman and infrared", "gruneisen_parameter": 0.37, "slope_cm-1_per_GPa": 4.0, "kinetic_energy_and_motion": "S 100%"}, {"frequency_cm-1": 438, "symmetry": "A1", "allowed_in": "Raman and infrared", "gruneisen_parameter": 0.16, "slope_cm-1_per_GPa": 1.8, "kinetic_energy_and_motion": "S 74%, W 26%; stretches W–S"}], "bulk_modulus_GPa": 39, "percent_change_of_axes_for_1_percent_of_volume": {"a": 0.09, "c": 0.82}}, "measured": ["Measured on WS2 (P63/mmc): bulk modulus 61 GPa."], "structure": {"cell": {"a": 3.172, "c": 18.713}, "sites": [["W", "3a", 0, 0, 0], ["S", "3a", 0, 0, 0.2499], ["S", "3a", 0, 0, 0.4168]], "relaxed_in": "r²SCAN+rVV10", "starting_structure": "a measured one from the Crystallography Open Database"}, "ground_state": {"method": "r²SCAN+rVV10", "program": "dft", "energy_above_hull_meV_per_atom": 0, "magnetic_order": "none"}, "notes_on_the_results": {"notes": ["A separate calculation of its harmonic spectrum, by frozen waves, found no imaginary mode at its own wavevectors."]}, "run_times": {"this_property": ["r²SCAN+rVV10 relaxation in a fixed cell, 7 runs (3 atoms, 722 k-points): from 12 s (2 steps) to 19 s (3 steps) on 4 vCPUs (AMD EPYC), summing to 1.8 min.", "r²SCAN+rVV10 finite-difference Γ-point phonons with their ground state, 3 runs (3 atoms, 338 k-points): 2.0 to 2.1 min each on 4 vCPUs (Intel Xeon), summing to 6.3 min.", "Together these used 32 vCPU-minutes."]}}